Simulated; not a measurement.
{"formula": "La6Ir3Au", "space_group": "P2_1/m", "property": "plasma frequency and Fermi velocity", "method": {"name": "r²SCAN", "program": "The DFT code and BoltzTraP2 26.3.1", "known_error": "In our tests on 28 metals, its plasma frequencies missed the measured ones by 13% in the median and were mostly too high, most of all in the magnets Fe and FeSn, at 1.7 and 2.6 times the measured."}, "notes": ["BoltzTraP2 interpolated the bands from 5392 irreducible k-points. The sums over the Fermi surface are at 300 K, without spin–orbit coupling. The plasma frequency is Drude's, unscreened. All electrons are taken to have one mean free path λ, which isn't calculated. Correlations that make electrons heavier are left out."], "values": {"plasma_frequency_eV": 1.79, "rms_fermi_velocity_1e5_m_per_s": 2.49, "resistivity_times_mean_free_path_1e-16_ohm_m2": 41.7, "lowest_plasma_frequency_eV": 1.59, "highest_plasma_frequency_eV": 2.01, "resistivity_times_mean_free_path_along_best_axis_1e-16_ohm_m2": 34.0, "resistivity_times_mean_free_path_along_worst_axis_1e-16_ohm_m2": 51.9}, "structure": {"cell": {"a": 12.143, "b": 4.26, "c": 12.304, "beta": 109.8}, "sites": [["La", "2e", 0.0474, 0.25, 0.3787], ["La", "2e", 0.2371, 0.25, 0.7831], ["La", "2e", 0.4068, 0.25, 0.5685], ["La", "2e", 0.4455, 0.25, 0.1043], ["La", "2e", 0.7369, 0.25, 0.7331], ["La", "2e", 0.9044, 0.25, 0.0513], ["Ir", "2e", 0.4221, 0.25, 0.3393], ["Ir", "2e", 0.6692, 0.25, 0.051], ["Ir", "2e", 0.9964, 0.25, 0.7941], ["Au", "2e", 0.8034, 0.25, 0.4349]], "relaxed_in": "r²SCAN", "starting_structure": "a calculated one from the Alexandria database"}, "ground_state": {"method": "r²SCAN", "program": "dft", "energy_above_hull_meV_per_atom": 2, "magnetic_order": "none"}, "notes_on_the_results": {"notes": ["The plasma frequency is 2.01 eV along b, 1.74 at 7° from a and 1.59 at 7° from the normal to the ab plane, with a root mean square of 1.79. On their own k-mesh, these sums have 0.59 states per eV and atom at the Fermi level.", "The resistivity times λ is 34.0 × 10⁻¹⁶ Ω m² along b, 42.9 at 12° from a and 51.9 at 12° from the normal to the ab plane, with a harmonic mean of 41.7."]}, "run_times": {"this_property": ["r²SCAN single point with band energies, 20 runs (20 atoms, 84 k-points): from 41 s (bands at 44 k-points) to 2.8 min (bands at 636 k-points) on 16 vCPUs, summing to 36 min.", "BoltzTraP2, band interpolation and Boltzmann transport, 5 runs (20 atoms, 10 bands): from 3 s (44 irreducible k-points) to 16 s (1,909 irreducible k-points) on 4 vCPUs (Intel Xeon), summing to 30 s.", "BoltzTraP2, band interpolation and Boltzmann transport (20 atoms, 10 bands, 5,392 irreducible k-points): 76 s on 32 vCPUs (AMD EPYC).", "Together these used 10 vCPU-hours."]}}